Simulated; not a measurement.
{"formula": "C10H7F2N3O", "space_group": "P-1", "property": "relaxed structure and formation energy", "method": {"name": "r²SCAN+rVV10", "program": "dft", "known_error": "On molecular and organic crystals with hydrogen in our tests, none with a Hubbard U, it put 14 formation energies 0.1 eV per atom below their measured enthalpies, and made volumes 5% too small, on average. Its competing phases and elements may have used any of our builds. Put on one zero, their energies agreed within 0.13 meV per atom in nine of ten, but about one magnetic run in fifty ended in another state."}, "notes": ["The hull is built from a list of measured and predicted phases of these elements, in the same method. Most of those were relaxed by a learned potential and then loosely by DFT, which in a few left the potential's cell as it was.", "The formation energy leaves out zero-point energy, which matters with so much hydrogen.", "The cohesive energy is relative to free atoms, and not to free molecules.", "An organic compound can lie far above the hull and still keep, since its bonds change only over high barriers.", "The groups are judged by their atoms' distances, and leave out bonds to metals.", "A label such as C1 counts that element's sites, in the structure's order.", "The formation energy is relative to graphite, H₂ molecules, O₂ molecules, N₂ molecules and F₂ molecules.", "Our list of phases has no other structure of this formula, so none was compared.", "In a crystal of molecules, the gap in r²SCAN+rVV10 was typically 35 to 45% narrower than by G₀W₀ in our tests."], "structure": {"cell": {"a": 4.65, "b": 9.672, "c": 10.361, "alpha": 77.29, "beta": 80.61, "gamma": 89.08}, "sites": [["C", "2i", 0.0635, 0.3141, 0.2605], ["C", "2i", 0.1072, 0.1647, 0.1073], ["C", "2i", 0.0961, 0.7588, 0.9619], ["C", "2i", 0.1408, 0.6025, 0.8047], ["C", "2i", 0.1654, 0.4166, 0.6599], ["C", "2i", 0.1896, 0.1973, 0.2196], ["C", "2i", 0.2169, 0.6434, 0.9167], ["C", "2i", 0.2091, 0.153, 0.6909], ["C", "2i", 0.2781, 0.4748, 0.7673], ["C", "2i", 0.3905, 0.8478, 0.435], ["H", "2i", 0.0702, 0.6026, 0.314], ["H", "2i", 0.0046, 0.1257, 0.7574], ["H", "2i", 0.1595, 0.7893, 0.0477], ["H", "2i", 0.208, 0.496, 0.5656], ["H", "2i", 0.2008, 0.8846, 0.4919], ["H", "2i", 0.3502, 0.1354, 0.2714], ["H", "2i", 0.3739, 0.5815, 0.9698], ["O", "2i", 0.4744, 0.4161, 0.8221], ["N", "2i", 0.3042, 0.2871, 0.6406], ["N", "2i", 0.3967, 0.0639, 0.6447], ["N", "2i", 0.4354, 0.7114, 0.44], ["F", "2i", 0.1467, 0.3453, 0.3692], ["F", "2i", 0.2333, 0.0541, 0.0633]], "relaxed_in": "r²SCAN+rVV10", "before_relaxation": {"source": "a measured one from the Crystallography Open Database", "space_group": "P-1", "cell": {"a": 4.7, "b": 9.853, "c": 10.898, "alpha": 79.04, "beta": 81.81, "gamma": 88.15}, "sites": [["C", "2i", 0.057, 0.3144, 0.2583], ["C", "2i", 0.0942, 0.1636, 0.115], ["C", "2i", 0.0991, 0.7599, 0.9529], ["C", "2i", 0.1395, 0.602, 0.8054], ["C", "2i", 0.1757, 0.4195, 0.662], ["C", "2i", 0.1769, 0.1968, 0.2205], ["C", "2i", 0.2147, 0.6434, 0.9116], ["C", "2i", 0.2384, 0.1631, 0.6901], ["C", "2i", 0.2761, 0.474, 0.7685], ["C", "2i", 0.3918, 0.8415, 0.4357], ["H", "2i", 0.0301, 0.5954, 0.3193], ["H", "2i", 0.076, 0.1383, 0.7488], ["H", "2i", 0.1506, 0.7856, 0.0245], ["H", "2i", 0.2123, 0.4883, 0.5852], ["H", "2i", 0.2362, 0.8747, 0.4845], ["H", "2i", 0.3081, 0.1427, 0.265], ["H", "2i", 0.3475, 0.5908, 0.9562], ["O", "2i", 0.4627, 0.4147, 0.824], ["N", "2i", 0.3169, 0.2916, 0.6415], ["N", "2i", 0.4214, 0.0739, 0.6443], ["N", "2i", 0.4405, 0.7086, 0.4417], ["F", "2i", 0.1414, 0.3469, 0.3621], ["F", "2i", 0.2124, 0.0496, 0.0756]]}}, "values": {"formation_energy_eV_per_atom": -0.228, "energy_above_hull_meV_per_atom": 338, "cohesive_energy_eV_per_atom": 5.12, "band_gap_eV": 3.42, "gap_is_direct": false, "least_direct_gap_eV": 3.48, "density_g_per_cm3": 1.65, "volume_Å3_per_atom": 9.75, "magnetic_order": "none", "covalent_groups_of_non_metals_per_formula_unit": {"C10H7F2N3O": 1}, "dimensions_of_bonding": 0, "is_polar": false, "nearest_neighbours_Å": {"C–H": 1.08, "C–O": 1.22, "C–N": 1.32, "C–F": 1.34, "C–C": 1.38}, "neighbours": {"C1 and C2": "1 F at 1.34 Å and 2 C at 1.38 to 1.40 Å", "C3, C6 and C7": "1 H at 1.08 to 1.09 Å and 2 C at 1.38 to 1.40 Å (C–C–C 117 to 122°)", "C4": "3 C (2 at 1.40 and 1 at 1.48 Å)", "C5": "2 H at 1.09 Å (108° apart), 1 N at 1.44 Å and 1 C at 1.52 Å (N–C–C 112°)", "C8 and C10": "1 H at 1.08 Å and 2 N at 1.32 to 1.36 Å (N–C–N 110 to 115°)", "C9": "1 O at 1.22 Å and 2 C at 1.48 and 1.52 Å", "H1, H2, H3, H4, H5, H6 and H7": "1 C at 1.08 to 1.09 Å", "O": "1 C at 1.22 Å", "N1": "2 C at 1.34 and 1.44 Å and 1 N at 1.35 Å", "N2": "2 C at 1.32 and 1.36 Å (103° apart)", "N3": "1 C at 1.32 Å and 1 N at 1.35 Å (C–N–N 103°)", "F1 and F2": "1 C at 1.34 Å"}, "lowest_mixture_of_other_formulas": [{"formula": "C", "share_of_atoms": 0.391}, {"formula": "NH4HF2", "space_group": "Pmna", "share_of_atoms": 0.232, "formation_energy_eV_per_atom": -1.183, "structure_is_from": "the Materials Project"}, {"formula": "C3H3O3N3", "space_group": "C2/c", "share_of_atoms": 0.174, "formation_energy_eV_per_atom": -0.711, "structure_is_from": "the Materials Project"}, {"formula": "NH4F", "space_group": "P-43m", "share_of_atoms": 0.174, "formation_energy_eV_per_atom": -0.962, "structure_is_from": "our own calculations"}, {"formula": "N2", "space_group": "P4_2/mnm", "share_of_atoms": 0.029, "formation_energy_eV_per_atom": -0.047, "structure_is_from": "the Materials Project"}], "energy_above_that_mixture_meV_per_atom": 338}, "measured": ["Measured at 294 K: a = 4.700 Å, b = 9.853 Å, c = 10.898 Å, α = 79.04°, β = 81.81° and γ = 88.15° (Tao et al., Acta Crystallographica E, 2007; COD 2212602). The relaxed volume is 8.6% smaller. In the measured cell, the relaxed fractional coordinates put every atom but H within 0.18 Å of its measured place, and every H within 0.36 Å. A measured place of H is often rough, above all where it was found with X-rays, which hardly see H and put it too near the atom that it is bonded to.", "Measured: volume 10.66 Å³/atom (294 K, diffraction)."], "notes_on_the_results": {"notes": ["DFT reaches this structure both by itself and after a learned potential has taken the relaxation's first steps. No distortion of lower symmetry was looked for, except any that an order of spins or orbitals brings, so the crystal may be unstable against one.", "Its volume ends 9% smaller than in the measured structure from which it began. The calculation leaves out thermal and zero-point expansion.", "The strongest bonds, judged by their lengths, form separate C₁₀H₇ON₃F₂ groups, and the shortest contact between those is H–H at 2.00 Å. Between atoms other than H it is F–F at 2.90 Å.", "The NH₄F in the mixture lies 11 meV per atom below a measured form, which is in space group P6_3mc (COD 2107259).", "No moments survive from a start with parallel spins.", "The band gap is indirect, from the zone-boundary point k = (0.5, −0.5, 0) to a point near k = (0.24, −0.12, 0.21). The least direct gap lies at the zone-boundary point k = (0.5, −0.5, 0). Here k is in the reciprocal axes of the conventional cell."]}, "run_times": {"relaxation_and_ground_state": ["The learned potential PET-MAD, first guess at the structure, which DFT may not use (46 atoms): 37 s on 4 vCPUs (AMD EPYC).", "r²SCAN+rVV10 single point, 2 runs (46 atoms, 20 k-points, spin-polarised): 11 to 12 s each on 16 vCPUs (AMD EPYC).", "r²SCAN+rVV10 relaxation, 5 runs (46 atoms): from 11 s (24 k-points, 2 steps) to 25 s (20 k-points, 15 steps) on 16 vCPUs (AMD EPYC), summing to 96 s.", "r²SCAN+rVV10 single point with band energies, 3 runs (46 atoms, 24 k-points): from 8 s (bands at 15 k-points) to 18 s (bands at 102 k-points) on 16 vCPUs (AMD EPYC), summing to 38 s.", "Together these used 44 vCPU-minutes."]}}